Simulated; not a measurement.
{"material": "amorphous As₃₁Ge₁₆Se₅₃", "nominal_atomic_percent": {"As": 31.0, "Ge": 16.0, "Se": 53.0}, "how_its_cells_were_made": "A learned potential (a NEP) cooled 6 melts of about 100 atoms (starting temperature 1200 K) at 0.7 K/ps, under 0.3 GPa, and another, PET-MAD, annealed them. VASP, in r²SCAN+rVV10 without spin, then relaxed each glass's atoms and volume at 0 K. The melts were cooled under a load, which was chosen to bring six trial glasses near their measured densities. So fast a quench leaves more disorder than a real glass has, and the composition may really crystallise or unmix.", "cell": "Number 1 of 6. One cell's values scatter about the glass's.", "atoms_in_the_cell": {"As": 30, "Ge": 16, "Se": 52}, "structure": {"method": "A learned potential's quench, last relaxed in r²SCAN+rVV10 by our DFT code.", "cubic_cell_side_angstrom": 14.153, "positions_angstrom": {"As": [[3.15, 8.96, 9.72], [3.53, 3.22, 5.52], [11.11, 12.55, 1.8], [10.2, 11.18, 8.65], [9.43, 1.12, 1.11], [10.54, 0.37, 3.22], [11.75, 10.99, 11.69], [2.45, 2.79, 11.0], [8.26, 6.39, 6.66], [2.19, 2.28, 7.49], [9.6, 10.7, 12.95], [13.47, 10.22, 7.46], [5.54, 4.25, 11.62], [0.0, 0.42, 4.95], [6.62, 13.92, 7.69], [12.03, 12.2, 7.26], [12.13, 3.23, 12.38], [7.18, 7.07, 2.42], [2.56, 0.58, 12.2], [2.89, 7.3, 4.34], [1.44, 10.47, 12.59], [2.97, 6.76, 1.9], [9.93, 8.54, 3.99], [6.09, 4.87, 3.06], [0.93, 7.15, 13.33], [0.8, 9.34, 10.44], [10.69, 4.4, 5.37], [8.62, 9.15, 11.24], [11.16, 3.14, 7.54], [10.99, 13.87, 13.84]], "Ge": [[4.31, 13.67, 0.7], [12.94, 1.19, 13.6], [12.9, 10.66, 4.04], [12.67, 1.58, 3.23], [5.92, 10.96, 9.75], [1.31, 6.68, 7.54], [4.35, 10.77, 0.15], [14.0, 5.4, 10.13], [9.0, 2.16, 6.94], [5.89, 11.75, 3.18], [5.01, 6.11, 4.9], [8.01, 4.6, 9.78], [8.64, 7.61, 13.18], [8.94, 3.66, 13.07], [6.36, 11.72, 6.46], [3.56, 14.1, 5.27]], "Se": [[5.28, 1.55, 5.19], [2.7, 14.11, 7.48], [7.27, 6.79, 8.81], [3.59, 11.32, 9.62], [1.34, 5.75, 5.33], [4.24, 11.72, 5.05], [2.02, 0.6, 3.61], [14.12, 1.93, 1.36], [2.51, 8.73, 7.38], [3.21, 4.39, 12.62], [5.85, 9.87, 1.76], [12.31, 8.41, 3.49], [2.76, 12.0, 1.43], [4.73, 2.43, 10.23], [10.09, 8.89, 0.38], [6.96, 13.07, 9.91], [10.09, 2.18, 11.58], [0.39, 11.4, 9.26], [13.42, 3.07, 10.35], [10.13, 3.41, 0.97], [3.39, 9.08, 12.99], [10.23, 5.01, 8.7], [4.77, 4.8, 6.86], [2.18, 5.64, 9.52], [9.74, 5.73, 12.22], [10.55, 12.72, 10.5], [3.35, 1.55, 0.1], [8.8, 3.02, 4.71], [6.7, 2.94, 13.31], [11.02, 11.6, 5.15], [12.35, 3.9, 3.71], [8.89, 13.91, 6.87], [4.17, 4.66, 1.71], [7.75, 11.37, 4.54], [9.45, 6.36, 2.94], [10.0, 8.08, 6.4], [0.79, 5.95, 1.3], [6.3, 9.56, 11.61], [13.12, 6.48, 12.09], [6.65, 7.78, 5.32], [6.62, 6.85, 14.11], [11.49, 9.43, 9.82], [14.14, 9.24, 14.08], [13.43, 12.1, 2.19], [13.16, 6.42, 8.13], [0.13, 2.44, 6.25], [6.48, 9.78, 7.77], [0.3, 13.9, 12.45], [7.31, 2.65, 8.44], [5.34, 12.52, 13.06], [6.06, 13.92, 2.32], [0.64, 10.76, 5.43]]}}, "density": {"method": "The volume that VASP's r²SCAN+rVV10 gave after the learned potential's quench.", "known_error": "It was about 4% under the measured density in 32 chalcogenide glasses and films.", "g_per_cm3": 4.4}, "thermal_conductivity": {"method": "Calculated by the harmonic theory of Allen and Feldman, in r²SCAN+rVV10 without spin, by our plane-wave PAW DFT code. That relaxed the cell's atoms again at its volume, to 0.003 eV/Å, and found its force constants by perturbation theory, at 300 eV and Γ. They were interpolated to 4×4×4 wavevectors, with the long-ranged forces of the Born charges. A mode's diffusivity sums its couplings to the others by the heat flux, and we gave that sum's delta function a Gaussian's standard deviation of 0.42 meV, which is four spacings of the lower half of the modes. The modes have Bose–Einstein statistics, and the structure is frozen at every temperature. Anharmonicity, the long free paths of sound waves, any electrons' heat and a film's interfaces are left out.", "known_error": "It usually reads low, and it failed its check on changes. For about 35 chalcogenide glasses and films at room temperature, it gave a median of about 0.75 of the measured value, and 0.6 to 1.15 for eight in ten. Most bulk selenides read about 0.7, as did Ge₂Sb₂Te₅, the best-measured film, while one laboratory's films and two Te-rich glasses mostly read high. It followed the changes among bulk Ge–Ga–Se glasses, but among like tellurides it did worse than assuming none. Other temperatures are unchecked, and many such glasses soften or crystallise below 600 K.", "at_300_k_w_per_m_k": 0.151, "along_x_y_and_z_at_300_k_w_per_m_k": [0.156, 0.129, 0.168], "by_temperature_w_per_m_k": {"100 K": 0.134, "150 K": 0.143, "200 K": 0.147, "250 K": 0.15, "300 K": 0.151, "400 K": 0.152, "500 K": 0.153, "600 K": 0.153}}, "dielectric_response": {"method": "Perturbation theory in r²SCAN+rVV10 by our DFT code, on one shifted k-point, with the ions' part from the harmonic modes at Γ. One soft mode can dominate that part in a cell.", "known_error": "These weren't checked against measurements, and defect levels in a quenched cell's gap can inflate them. In 99 chalcogenide cells the electronic constant was a median 6% above that of a method in VASP, and the static one 9%. In this cell, the program warned that the k-points may be too few for this response.", "electronic_dielectric_constant": 7.86, "static_dielectric_constant": 11.1, "mean_born_charges_e": {"As": 1.04, "Ge": 2.33, "Se": -1.32}}, "run_times": ["r²SCAN+rVV10 relaxation, perturbation theory with a field and Allen–Feldman sums in our DFT code (98 atoms): 1,021 s on 16 vCPUs (AMD EPYC)."]}